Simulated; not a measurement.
{"formula": "LiH", "space_group": "Fm-3m", "property": "the electronic permittivity and Born charges in a chosen functional, on the same structure", "method": {"name": "the electrons' response, starting from the crystal as relaxed in r²SCAN", "program": "our DFT code", "settings": {"functional": "r2scan"}, "run_in": "r²SCAN", "as_run": ["Our DFT code calculated the response to a field by perturbation theory in r²SCAN, on the structure from r²SCAN."], "by_quantity": ["birefringence: r²SCAN, on the structure from r²SCAN, of the electrons alone, at long wavelengths; in size", "electronic permittivity: r²SCAN, on the structure from r²SCAN", "refractive index: r²SCAN, on the structure from r²SCAN, of the electrons alone, at long wavelengths"], "in_general": "Perturbation theory in the chosen functional, with no U, gives the electrons' response to a uniform field, with local fields and exchange and correlation. The structure and magnetic order stay the ground state's, so a difference between functionals is the electrons' alone. Against about 20 crystals' measurements, the mean permittivity in PBEsol was typically 10% high, in r²SCAN 4% high and in HSE06 2% off, more at narrow gaps. Our DFT code, or in a repeat VASP, gives the permittivity and the Born charges, and our own scripts impose the crystal's symmetry and the charges' sum rule, and take square roots for the indices."}, "notes": ["Our DFT code calculated the response to a field by perturbation theory in r²SCAN, on the structure from r²SCAN."], "structure": {"cell": {"a": 4.006}, "sites": [["Li", "4a", 0, 0, 0], ["H", "4b", 0.5, 0.5, 0.5]], "relaxed_in": "r²SCAN", "starting_structure": "a measured one, of the deuterated compound, from the Crystallography Open Database"}, "values": {"electronic_permittivity_in_r²SCAN": 3.89, "refractive_index_in_r²SCAN": 1.972, "birefringence_in_r²SCAN": 0}, "notes_on_the_results": {"notes": ["Electronic permittivity ε∞, with the ions held: 3.89. Well below the gap and above the vibrations, the mean gives a refractive index of 1.972.", "Born charges in e, as means over directions: Li +1.00, H −1.00."]}, "run_times": {"this_calculation": ["Our DFT code, r²SCAN single point (2 atoms, 8×8×8 k-mesh): 1 s on 4 vCPUs (Intel Xeon).", "Our DFT code, r²SCAN DFPT permittivity and Born charges with their ground state (2 atoms, 8×8×8 k-mesh, 10×10×10 k-mesh for the field's response in a reduced basis): 4 s on 4 vCPUs (Intel Xeon).", "Together these used 20 vCPU-seconds."]}}